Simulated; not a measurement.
{"formula": "CaCrP2O7", "space_group": "P-1", "property": "magnetocrystalline anisotropy and orbital moments", "method": {"name": "r²SCAN with spin–orbit coupling, in the projected form, by second variation", "program": "dft", "known_error": "Our tests hardly cover such a crystal, and so don't give its error. r²SCAN has no unique form for spins that can tilt. On 60 random magnets with small cells, in the DFT code but with older PAW data and coarser k-meshes, the spin–orbit part in its multicollinear form, which we trust less, differed from the projected form's by a median of 21%, and had the other sign for 6. In the projected form, second variation came within 10% of self-consistent runs for 56 of the 58 of those that had both."}, "notes": ["These values belong to the calculated collinear order, which may well not be the real one, and another order would have others.", "The anisotropy field is 2K/M, the magnetic hardness is √(K/μ₀M²), and the bound on the energy product is for a coercivity as large as that field.", "None of the insulators with first-row d³ or high-spin d⁵ ions that we set against measurement had a measured anisotropy over 0.3 meV per magnetic atom. Where the calculated one was larger, PBE and r²SCAN have differed by as much as a factor of two or three.", "The anisotropy is for 0 K, and includes the dipolar energy. We haven't tested the orbital moments against measurements.", "The remaining notes are on the crystal's structure and ground state.", "In our tests on oxides, the gap in r²SCAN with a U missed measured ones by 0.5 eV on average, and was about as often too wide as too narrow.", "r²SCAN+U can choose the wrong magnetic order, or give one to a crystal that really has none."], "caution": "Some of these results are doubtful; see the notes after them.", "structure": {"cell": {"a": 6.398, "b": 6.45, "c": 7.052, "alpha": 67.43, "beta": 84.96, "gamma": 82.29}, "sites": [["Ca", "2i", 0.151, 0.226, 0.353], ["Cr", "2i", 0.333, 0.3988, 0.7388], ["P", "2i", 0.1611, 0.7359, 0.2377], ["P", "2i", 0.3638, 0.8656, 0.8227], ["O", "2i", 0.0136, 0.4004, 0.7714], ["O", "2i", 0.0908, 0.8848, 0.3562], ["O", "2i", 0.2211, 0.8999, 0.0118], ["O", "2i", 0.2524, 0.7138, 0.7544], ["O", "2i", 0.3516, 0.5625, 0.3227], ["O", "2i", 0.357, 0.109, 0.6641], ["O", "2i", 0.4169, 0.2329, 0.1031]], "relaxed_in": "r²SCAN+U (U = 1 eV on Cr)", "starting_structure": "a calculated one from the Materials Project"}, "values": {"anisotropy_constant_MJ_per_m3": 0.52, "anisotropy_energy_meV_per_magnetic_atom": 0.43, "easy_axis": "[0.11 −0.55 1]", "hard_axis": "[1 0.14 −0.12]", "direction_is_clear_of_the_known_error": null, "anisotropy_field_T": 3.7, "magnetic_hardness_parameter": 2.31, "bound_on_the_energy_product_kJ_per_m3": 24, "spin_magnetisation_T": 0.35, "orbital_moments_μB": {"spins along [0.11 −0.55 1]": {"Cr": -0.034}, "spins along [−0.23 1 0.15]": {"Cr": -0.011}}}, "ground_state": {"method": "r²SCAN+U", "program": "dft", "energy_above_hull_meV_per_atom": 26, "magnetic_order": "ferromagnetic", "kind_of_order_is_decided_in_this_method": false}, "notes_on_the_results": {"notes": ["These values may be far off, even in sign, since it is an insulator whose Cr has 4 of one spin's d orbitals, and none of the other's, over 80% full.", "Spin–orbit coupling is added to the collinear state by second variation. In r²SCAN the spin moments within atomic spheres are Cr 3.14 μB. This calculation leaves out the U, so its moments and gap differ from the ground state's. Without spin–orbit coupling, and on a rough k-mesh, the gap is about 1.7 eV.", "The easiest direction comes out as [0.11 −0.55 1]. Spins along [−0.23 1 0.15] cost 0.43 meV per magnetic atom more, and along [1 0.14 −0.12], the hardest, 0.45. The barrier between the first two is K = 0.52 MJ/m³.", "In meV per magnetic atom, the energy along [−0.23 1 0.15] less that along [0.11 −0.55 1] is made of +0.42 from spin–orbit coupling in second variation and +0.01 from the dipolar fields between the atoms (without a sample's shape). Half the change in each element's spin–orbit energy is Ca +0.00, Cr +0.43, P +0.00, O +0.00. That splits what two elements cause together equally between them, and would add up to the first part if second order were exact.", "Orbital moments are means over a site's atoms, projected on orthogonalised (Löwdin) atomic orbitals, in second variation, and positive where parallel to the atom's spin.", "The dipolar part is summed over the spin density of the run without spin–orbit coupling. It leaves out each atom's field on itself, taking an atom to be all the points that lie nearest to it. With touching spheres as the atoms, it would be +0.04 meV per magnetic atom, in place of +0.01.", "In its projected form, r²SCAN sees the spin density only along the direction that is being tested, so a tilt of the spins away from that direction has no exchange field.", "The finest k-mesh has 360 points, with a smearing of 0.05 eV. The directions are compared by their free energies at that smearing. The PAW data and the cutoff, of 594 eV, are the defaults of the DFT code.", "The remaining notes are on the crystal's structure and ground state.", "Another structure of this formula, a measured one (COD 1534853) in space group P-1 too but with its atoms arranged differently, lies 10 meV per atom below the crystal.", "The magnetic order is undecided, since the lowest states are too close to rank with confidence."]}, "run_times": {"this_property": ["r²SCAN single point (22 atoms, 45 k-points, spin-polarised): 43 s on 4 vCPUs (Intel Xeon).", "NumPy and SciPy, dipolar sum over the spin density: 19 s on 4 vCPUs (Intel Xeon).", "r²SCAN single point with force-theorem magnetic anisotropy, continued from the converged state (22 atoms, 45 k-points, 360-point k-mesh for the non-self-consistent bands, spin-polarised): 7.4 min on 4 vCPUs (Intel Xeon).", "Together these used 34 vCPU-minutes."]}}